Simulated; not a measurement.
{"formula": "AgCuAl2S4", "space_group": "I-42m", "property": "effective masses", "method": {"name": "r²SCAN without spin–orbit coupling or phonons, as the bare bands' conductivity masses, averaged over each edge's carriers at 300 K", "program": "The DFT code and BoltzTraP2 26.3.1", "known_error": "In our tests against HSE06 with spin–orbit coupling, r²SCAN's mean masses were 8% off for the electrons of 12 semiconductors and 13% off for the holes of nine, which were mostly too light."}, "notes": ["A carrier's mass is the harmonic mean over directions.", "The distance to the next band is the least at one k-point, among the states within 0.1 eV of the edge.", "Spin–orbit coupling splits a degenerate valence top, and can make the holes' density-of-states mass lighter.", "The remaining notes are on the crystal's structure and ground state.", "r²SCAN puts Cu's and Ag's filled d levels too high, so such a compound's gap is typically 0.6 to 1.1 eV too narrow, and can close."], "structure": {"cell": {"a": 5.306, "c": 11.192}, "sites": [["Ag", "2a", 0, 0, 0], ["Cu", "2b", 0, 0, 0.5], ["Al", "4d", 0, 0.5, 0.25], ["S", "8i", 0.233, 0.233, 0.3651]], "relaxed_in": "r²SCAN", "starting_structure": "a calculated one from the Alexandria database"}, "values": {"electron_mass_mₑ": 0.26, "electron_masses_by_direction_mₑ": {"in the ab plane": 0.24, "along c": 0.33}, "electron_density_of_states_mass_mₑ": 0.26, "effective_density_of_conduction_states_at_300_K_per_cm3": 3.3e+18, "conduction_bottom_at": "Γ", "distance_to_the_next_conduction_band_eV": 0.84, "hole_mass_mₑ": 1.4, "hole_masses_by_direction_mₑ": {"in the ab plane": 1.6, "along c": 1.2}, "hole_density_of_states_mass_mₑ": 2.5, "effective_density_of_valence_states_at_300_K_per_cm3": 9.6e+19, "valence_top_at": "Γ", "distance_to_the_next_valence_band_eV": 0.0}, "ground_state": {"method": "r²SCAN", "program": "dft", "energy_above_hull_meV_per_atom": 39, "magnetic_order": "none"}, "notes_on_the_results": {"notes": ["Two bands meet at the valence top."]}, "run_times": {"this_property": ["r²SCAN single point with band energies, 4 runs (8 atoms, 75 k-points): from 5 s (bands at 46 k-points) to 13 s (bands at 172 k-points) on 4 vCPUs (AMD EPYC), summing to 34 s.", "r²SCAN single point with band energies, 2 runs (8 atoms, 75 k-points, bands at 320 k-points): 8 s each on 16 vCPUs (AMD EPYC).", "BoltzTraP2, band interpolation and Boltzmann transport (8 atoms, 3 bands, 369 irreducible k-points): 16 s on 4 vCPUs (AMD EPYC).", "Together these used 7.6 vCPU-minutes."]}}